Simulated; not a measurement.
{"formula": "RbSbSeS", "space_group": "P-1", "property": "band gap", "method": {"name": "HSE06, without phonons or spin–orbit coupling, but for the values that name the coupling", "program": "dft", "known_error": "In our tests on 150 semiconductors to which it gave 1 to 4 eV, HSE06 missed the measured gap by 0.3 eV on average, and was up to about 1 eV too narrow in ionic ones."}, "notes": ["HSE06's band edges were sought on its k-mesh, at points where the ground state's bands lie at or near their edges, and where its own levels pointed to a narrower gap. So a place that symmetry doesn't fix is usually taken from those bands, and is only rough.", "The change that spin–orbit coupling makes to the gap is from HSE06 made self-consistent with it.", "Coordinates of k are in the reciprocal axes of the conventional cell."], "structure": {"cell": {"a": 6.501, "b": 6.821, "c": 7.033, "alpha": 113.93, "beta": 106.69, "gamma": 93.77}, "sites": [["Rb", "2i", 0.1568, 0.3606, 0.2485], ["Sb", "2i", 0.4187, 0.0926, 0.7688], ["Se", "2i", 0.2109, 0.8839, 0.2957], ["S", "2i", 0.3582, 0.7423, 0.7781]], "relaxed_in": "r²SCAN+rVV10", "starting_structure": "a calculated one from the Open Quantum Materials Database"}, "values": {"band_gap_eV": 2.22, "gap_type": "indirect", "valence_top_at": "zone-boundary point k = (0.5, −0.5, 0)", "conduction_bottom_at": "near k = (0.46, −0.54, 0.33)", "least_direct_gap_eV": 2.33, "least_direct_gap_at": "near k = (0.47, −0.53, 0.19)", "band_gap_with_spin_orbit_eV": 2.19, "least_direct_gap_with_spin_orbit_eV": 2.26}, "ground_state": {"method": "r²SCAN+rVV10", "program": "dft", "energy_above_hull_meV_per_atom": 17, "band_gap_eV": 1.75, "band_gap_with_spin_orbit_eV": 1.72, "magnetic_order": "none"}, "run_times": {"this_property": ["HSE06 single point with band energies, 2 runs (8 atoms): 5 s (18 k-points, bands at 3 k-points) and 12 s (48 k-points, bands at 7 k-points) on 16 vCPUs (AMD EPYC).", "HSE06+SOC single point with band energies (8 atoms, 18 k-points, bands at 3 k-points): 91 s on 16 vCPUs (Intel Xeon).", "Together these used 29 vCPU-minutes."]}}